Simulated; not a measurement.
{"formula": "ZnInGa6", "space_group": "Pmm2", "property": "relaxed structure and formation energy", "method": {"name": "r²SCAN", "program": "dft", "known_error": "On alloys and other crystals with few anions or none in our tests, it missed measured formation enthalpies by 0.05 eV per atom and volumes by 1.5% on average. Its competing phases and elements may have used any of our builds. Put on one zero, their energies agreed within 0.13 meV per atom in nine of ten, but about one magnetic run in fifty ended in another state."}, "notes": ["A learned potential took the relaxation's first steps, and DFT finished it. No distortion of lower symmetry was looked for, except any that an order of spins or orbitals brings, so the crystal may be unstable against one.", "The hull is built from a list of measured and predicted phases of these elements, in the same method. Most of those were relaxed by a learned potential and then loosely by DFT, which in a few left the potential's cell as it was.", "The states at the Fermi level are averaged over about 0.1 eV.", "A label such as Ga1 counts that element's sites, in the structure's order.", "The formation energy is relative to hcp Zn, tetragonal In and α-Ga.", "Our list of phases has no other structure of this formula, so none was compared."], "values": {"formation_energy_eV_per_atom": 0.102, "energy_above_hull_meV_per_atom": 104, "cohesive_energy_eV_per_atom": 2.51, "band_gap_eV": 0.0, "states_at_fermi_level_per_eV_per_atom": 0.34, "unenhanced_sommerfeld_coefficient_mJ_per_K2_per_mol_of_atoms": 0.8, "density_g_per_cm3": 5.98, "volume_Å3_per_atom": 20.76, "magnetic_order": "none", "dimensions_of_bonding": 3, "is_polar": true, "nearest_neighbours_Å": {"Zn–Ga": 2.67, "Ga–Ga": 2.73, "In–In": 2.75}, "neighbours": {"Zn": "6 Ga (2 at 2.67 and 4 at 2.69 Å) and 2 Zn at 2.75 Å", "In": "2 In at 2.75 Å and 6 Ga (4 at 2.96 and 2 at 2.98 Å)", "Ga1": "6 Ga (4 at 2.74 and 2 at 2.75 Å) and 2 In at 2.98 Å", "Ga2": "2 Zn at 2.67 Å and 6 Ga (4 at 2.73 and 2 at 2.75 Å)", "Ga3": "6 Ga (2 at 2.73, 2 at 2.74 and 2 at 2.75 Å) and 2 In at 2.96 Å", "Ga4": "2 Zn at 2.69 Å and 6 Ga (4 at 2.74 and 2 at 2.75 Å)"}, "lowest_mixture_of_other_formulas": [{"formula": "Ga", "share_of_atoms": 0.75}, {"formula": "ZnIn2", "space_group": "Fm-3m", "share_of_atoms": 0.188, "formation_energy_eV_per_atom": -0.011, "structure_is_from": "Alexandria"}, {"formula": "Zn", "share_of_atoms": 0.062}], "energy_above_that_mixture_meV_per_atom": 104}, "structure": {"cell": {"a": 2.753, "b": 8.348, "c": 7.228}, "sites": [["Zn", "1a", 0, 0, 0], ["In", "1d", 0.5, 0.5, 0.3248], ["Ga", "1b", 0, 0.5, 0.9597], ["Ga", "1c", 0.5, 0, 0.3169], ["Ga", "2g", 0, 0.2297, 0.5077], ["Ga", "2h", 0.5, 0.2368, 0.8351]], "relaxed_in": "r²SCAN", "before_relaxation": {"source": "a calculated one from the Alexandria database", "space_group": "Pmm2", "cell": {"a": 2.904, "b": 8.206, "c": 7.254}, "sites": [["Zn", "1a", 0, 0, 0], ["In", "1d", 0.5, 0.5, 0.326], ["Ga", "1b", 0, 0.5, 0.9627], ["Ga", "1c", 0.5, 0, 0.3114], ["Ga", "2g", 0, 0.2247, 0.5122], ["Ga", "2h", 0.5, 0.2379, 0.8346]]}}, "notes_on_the_results": {"notes": ["No moments survive from a start with parallel spins."]}, "run_times": {"relaxation_and_ground_state": ["The learned potential PET-MAD, first guess at the structure, which DFT may not use (8 atoms): 11 s on 4 vCPUs (AMD EPYC).", "r²SCAN single point, 4 runs (8 atoms): from 15 s (216 k-points, light settings) to 43 s (520 k-points) on 4 vCPUs (Intel Xeon), summing to 1.9 min.", "r²SCAN relaxation, 2 runs (8 atoms, 6 steps): 12 s (240 k-points) and 23 s (520 k-points) on 16 vCPUs (Intel Xeon).", "r²SCAN single point with band energies (8 atoms, 264 k-points, bands at 254 k-points): 21 s on 16 vCPUs (Intel Xeon).", "Together these used 23 vCPU-minutes."]}}